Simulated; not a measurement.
{"formula": "CaAl2SiO6", "space_group": "Cc", "property": "point defect", "of": {"defect": "Ti on Al's site", "site": ["Al", "4a", 0.2972, 0.402, 0.9695]}, "method": {"name": "DD-RSH-CAM supercell at one k-point, with the atoms held where r²SCAN left them after a search in PBEsol, and corrected for its size", "program": "Our DFT code for the hybrid's energies, with VASP 6.6.1 for the search and the defect's orbitals, our DFT code for the band gap and the permittivities, and pydefect 0.10.1 for the correction", "known_error": "Only four levels of V to Ni in semiconductors were checked, which were 0.5 eV from measured ones on average and up to 1.2. Those checks against measurement, and any on this hybrid's levels in the notes, took its energies from VASP, and weren't repeated with our DFT code's, which are used here."}, "notes": ["Where Ti has a partly filled d or f shell, its levels are less sure, since its structures and spins come from semilocal functionals, and a hybrid too can misplace such a shell.", "Each charge's spin was chosen at a k-point that splits degenerate levels, and in PBEsol unless another came close there, so a higher one may be the true one. Only the nearest neighbours are listed, so longer bonds may be left out.", "In our tests on nine oxides of Zn, Cd or main-group metals, DD-RSH-CAM's gap was always wider than the measured one, by 0.7 eV on average. So this gap may be too wide, and levels may lie nearer one edge or both than is given.", "The remaining notes are on the crystal's structure and ground state.", "The gap in r²SCAN is typically 20 to 30% too narrow, by our tests."], "caution": "Some of these results are doubtful; see the notes after them.", "values": {"host_band_gap_eV": 8.71, "stable_charges": null, "transition_levels": [{"charges": "+1/0", "above_valence_band_eV": 5.78, "below_conduction_band_eV": 2.93}, {"charges": "0/-2", "above_valence_band_eV": null, "below_conduction_band_eV": null}]}, "structure": {"cell": {"a": 9.631, "b": 8.631, "c": 5.268, "beta": 105.91}, "sites": [["Ca", "4a", 0, 0.1866, 0], ["Al", "4a", 0.0081, 0.4107, 0.5208], ["Al", "4a", 0.2972, 0.402, 0.9695], ["Si", "4a", 0.2223, 0.0963, 0.5418], ["O", "4a", 0.1065, 0.4266, 0.8833], ["O", "4a", 0.1402, 0.2576, 0.4626], ["O", "4a", 0.1626, 0.0111, 0.7714], ["O", "4a", 0.3737, 0.4742, 0.7329], ["O", "4a", 0.3719, 0.2226, 0.0802], ["O", "4a", 0.3973, 0.0898, 0.634]], "relaxed_in": "r²SCAN", "starting_structure": "a calculated one from the Materials Project"}, "ground_state": {"method": "r²SCAN", "program": "our DFT code", "energy_above_hull_meV_per_atom": 56, "magnetic_order": "none"}, "notes_on_the_results": {"notes": ["Charges from +1 to −3 were calculated, in a supercell of 80 atoms whose images lie 9.6 Å apart. There, at one mean-value k-point, away from Γ, VASP relaxed 22 defect structures with PBEsol, and then, with r²SCAN, the best at each charge that the defect held. A relaxation stops, often at its first step in the second functional, once it is predicted to gain under 4 meV more in the first or 8 meV in the second, and that gain is counted. One that runs out of steps may have up to 50 meV left. The size correction (after Kumagai and Oba) uses a static permittivity of 8.5 to 9.5 by axis. Of two sites it is on the one that is lowest at a charge of +1, by 0.17 eV in PBEsol. Its other charges were started only there, and on another site its levels may differ.", "VASP then ran DD-RSH-CAM on five of the defect's structures and on the perfect cell, with the atoms held. Those are the states that were stable in r²SCAN or might become so, with any other spin that lay lowest in PBEsol but that neither of the two could hold, and the hybrid hasn't tested any other charge. The valence-band top is the perfect cell's highest level, moved by r²SCAN's step from its k-point to the true top, and the gap of 8.7 eV is DD-RSH-CAM's by our DFT code. DD-RSH-CAM's share of exact exchange falls from 100% at short range to 33% at long range, which is the inverse of the crystal's electronic permittivity, and is half way between at 0.3 Å. Our DFT code then ran each of VASP's DD-RSH-CAM supercells again, with its own PAW files, starting from VASP's spins, and sought no other spin. The hybrid's energies and forces, the potentials for its size corrections and the perfect cell's levels are all our DFT code's. VASP's runs give only the shapes and heights of the defect's orbitals, which decide whether a state counts, and the atoms' shares of the spin.", "At a charge of −1 it was run only without spin, between two states that have spin. So a lower state there may have been missed, and the level that skips it isn't settled.", "As the Fermi level rises through the gap, the defect's charge seems to go from +1 to 0, then −2. (+1/0) lies 5.78 eV above the valence-band top and 2.93 eV below the conduction-band bottom. (0/−2) isn't settled, and came out 7.68 eV above the valence-band top and 1.03 eV below the conduction-band bottom. It takes more than one electron at once (negative U), and there the charge −1 lies 0.79 eV higher.", "Counting from the valence-band top, the study from r²SCAN's energies, in HSE06's gap of 6.6 eV, has (+1/0) at 5.12 eV; (0/−2) at 6.02 eV. That puts (+1/0) 1.52 eV and (0/−2) 0.62 eV below HSE06's conduction-band bottom. That study's figures are by VASP.", "At a charge of +1, it has 4 O at 1.79 to 1.86 Å, where Al had 4 O at 1.73 to 1.78 Å. At a charge of 0, with one unpaired electron and 94% of the atoms' spin on one Ti, it has 4 O at 1.85 to 1.95 Å, where Al had 4 O at 1.73 to 1.78 Å. At a charge of −2, with one unpaired electron and 91% of the atoms' spin on one Ti, it has 4 O at 1.86 to 2.06 Å, where Al had 4 O at 1.73 to 1.78 Å, and lies 0.4 Å off the site.", "At a charge of −2, DD-RSH-CAM leaves a force of 1.2 eV/Å, net of any in the perfect cell, on an atom, so that state might gain up to some tenths of an eV by relaxing.", "The remaining notes are on the crystal's structure and ground state.", "Another structure of this formula, one from the Materials Project in space group C2, lies 36 meV per atom below the crystal."]}, "run_times": {"this_property": ["Our DFT code, r²SCAN DFPT permittivity and Born charges with their ground state (20 atoms, 45 k-points, further k-points of its own for the field's response): 16 s on 16 vCPUs (AMD EPYC).", "Our DFT code, RPA@r²SCAN dielectric matrix at one q-point with its ground state (20 atoms, 3 k-points, 878 empty bands, 150 eV screening cutoff): 14 s on 16 vCPUs (AMD EPYC).", "Our DFT code, DD-RSH-CAM single point (20 atoms, 30 k-points): 54 s on 16 vCPUs (Intel Xeon).", "Our DFT code, DD-RSH-CAM's screened stand-in single point with band energies (20 atoms, 30 k-points, bands at 1 k-point): 2.3 min on 16 vCPUs (Intel Xeon).", "Our DFT code, r²SCAN single point (20 atoms, 45 k-points): 17 s on 4 vCPUs (Intel Xeon).", "Our DFT code, HSE06 single point with band energies (20 atoms, 30 k-points, bands at 1 k-point): 30 s on 16 vCPUs (AMD EPYC).", "Our DFT code, r²SCAN single point with band energies (20 atoms, 90 k-points, bands at 4 k-points): 17 s on 4 vCPUs (Intel Xeon).", "Our DFT code, r²SCAN DFPT Γ-point phonons, permittivity and Born charges with their ground state (20 atoms, 45 k-points, further k-points of its own for the field's response): 30 s on 16 vCPUs (AMD EPYC).", "pydefect, finite-size charge corrections, 28 runs: 2 to 3 s each on 4 vCPUs, summing to 64 s.", "pydefect, finite-size charge corrections, 4 runs: 1 to 3 s each on 16 vCPUs, summing to 9 s.", "Our DFT code, DD-RSH-CAM single point of a supercell, 6 runs (80 atoms, 1 k-point): from 2.1 min to 8.6 min (spin-polarised) on 4 vCPUs (Intel Xeon), summing to 31 min.", "Its runs, timed or not, include those on the perfect crystal, and the semilocal search for the defect's structures."]}}